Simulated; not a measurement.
{"formula": "InGaSn4", "space_group": "Immm", "property": "plasma frequency and Fermi velocity", "method": {"name": "r²SCAN", "program": "The DFT code and BoltzTraP2 26.3.1", "known_error": "In our tests on 28 metals, its plasma frequencies missed the measured ones by 13% in the median and were mostly too high, most of all in the magnets Fe and FeSn, at 1.7 and 2.6 times the measured."}, "notes": ["BoltzTraP2 interpolated the bands from 7922 irreducible k-points. The sums over the Fermi surface are at 300 K, without spin–orbit coupling. The plasma frequency is Drude's, unscreened. All electrons are taken to have one mean free path λ, which isn't calculated. Correlations that make electrons heavier are left out.", "The remaining notes are on the crystal's structure and ground state.", "r²SCAN puts grey tin, the reference for Sn, about 0.1 eV per atom too far below white tin, the metal (against the real difference in Mehl et al., arXiv:2010.07168). So a metal's formation energy can be about 0.1 eV too high for each Sn atom, as our fit to measured intermetallics also finds, with a wide scatter. That changes its energy above the hull only where elemental Sn is a competing phase."], "structure": {"cell": {"a": 5.505, "b": 6.213, "c": 9.117}, "sites": [["In", "2a", 0, 0, 0], ["Ga", "2d", 0.5, 0, 0.5], ["Sn", "8l", 0, 0.2496, 0.3301]], "relaxed_in": "r²SCAN", "starting_structure": "a calculated one from the Alexandria database"}, "values": {"plasma_frequency_eV": 8.5, "rms_fermi_velocity_1e5_m_per_s": 13.1, "resistivity_times_mean_free_path_1e-16_ohm_m2": 9.26, "lowest_plasma_frequency_eV": 8.17, "highest_plasma_frequency_eV": 8.8, "resistivity_times_mean_free_path_along_best_axis_1e-16_ohm_m2": 8.95, "resistivity_times_mean_free_path_along_worst_axis_1e-16_ohm_m2": 9.63}, "ground_state": {"method": "r²SCAN", "program": "dft", "energy_above_hull_meV_per_atom": 172, "magnetic_order": "none"}, "notes_on_the_results": {"notes": ["The plasma frequency is 8.80 eV along c, 8.52 along a and 8.17 along b, with a root mean square of 8.50. On their own k-mesh, these sums have 0.42 states per eV and atom at the Fermi level.", "The resistivity times λ is 8.95 × 10⁻¹⁶ Ω m² along c, 9.23 along a and 9.63 along b, with a harmonic mean of 9.26.", "The remaining notes are on the crystal's structure and ground state.", "The crystal's relaxation began in space group C2/m with 6 atoms in the primitive cell, and ended within 0.03 Å of the higher symmetry of space group Immm."]}, "run_times": {"this_property": ["r²SCAN single point with band energies, 11 runs (6 atoms, 300 k-points): from 9 s (bands at 151 k-points) to 41 s (bands at 2,641 k-points) on 16 vCPUs (AMD EPYC), summing to 3.9 min.", "BoltzTraP2, band interpolation and Boltzmann transport, 4 runs (6 atoms, 6 bands): from 11 s (151 irreducible k-points) to 49 s (2,783 irreducible k-points) on 4 vCPUs (AMD EPYC), summing to 88 s.", "BoltzTraP2, band interpolation and Boltzmann transport (6 atoms, 6 bands, 7,922 irreducible k-points): 3.5 min on 32 vCPUs (AMD EPYC).", "Together these used 3.0 vCPU-hours."]}}